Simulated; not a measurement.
{"formula": "K3VO3S", "space_group": "P2_1/m", "property": "point defect", "of": {"defect": "Si on V's site"}, "method": {"name": "HSE06 supercell at one k-point, with the atoms held where r²SCAN left them after a search in PBEsol, and corrected for its size", "program": "VASP 6.6.1, with our DFT code for the band gap and the permittivities, and pydefect 0.10.1 for the correction"}, "notes": ["Charges from +1 to −1 were calculated, in a supercell of 64 atoms whose images lie 11.3 Å apart. There, at one mean-value k-point, away from Γ, VASP relaxed nine defect structures with PBEsol, and then, with r²SCAN, the best at each charge that the defect held. A relaxation stops, often at its first step in the second functional, once it is predicted to gain under 4 meV more in the first or 8 meV in the second, and that gain is counted. One that runs out of steps may have up to 50 meV left. The size correction (after Kumagai and Oba) uses a static permittivity of 5.9 to 7.6 by axis.", "Only the nearest neighbours are listed, so longer bonds may be left out.", "In such a compound of V, HSE06's gap may be too wide as well as too narrow, and the levels' depths err with it.", "The remaining notes are on the crystal's structure and ground state.", "In a chromate or an alkali metal's vanadate, the gap in r²SCAN can be too wide, as four were by 15 to 23% in our tests."], "caution": "Some of these results are doubtful; see the notes after them.", "values": {"host_band_gap_eV": 4.34, "stable_charges": [0, -1], "transition_levels": [{"charges": "0/-1", "above_valence_band_eV": 0.99, "below_conduction_band_eV": 3.35}]}, "structure": {"cell": {"a": 6.595, "b": 5.872, "c": 8.77, "beta": 103.12}, "sites": [["K", "2e", 0.1865, 0.25, 0.0313], ["K", "2e", 0.2551, 0.25, 0.4996], ["K", "2e", 0.7194, 0.25, 0.223], ["V", "2e", 0.8019, 0.25, 0.709], ["O", "2e", 0.6891, 0.25, 0.5157], ["O", "4f", 0.0485, 0.5161, 0.2425], ["S", "2e", 0.5556, 0.25, 0.8475]], "relaxed_in": "r²SCAN", "starting_structure": "a calculated one from the Materials Project"}, "ground_state": {"method": "r²SCAN", "program": "our DFT code", "energy_above_hull_meV_per_atom": 0, "magnetic_order": "none"}, "notes_on_the_results": {"notes": ["VASP then ran HSE06 on two of the defect's structures and on the perfect cell, with the atoms held. Those are the states that were stable in r²SCAN or might become so, and the hybrid hasn't tested any other charge. The valence-band top is the perfect cell's highest level, moved by r²SCAN's step from its k-point to the true top, and the gap of 4.3 eV is HSE06's by our DFT code.", "As the Fermi level rises through the gap, the defect's charge goes from 0 to −1. (0/−1) lies 0.99 eV above the valence-band top and 3.35 eV below the conduction-band bottom. No positive state was found to be stable in the gap.", "Counting from the valence-band top, the study from r²SCAN's energies, in the same gap, has (0/−1) at 1.10 eV.", "At a charge of −1, it has 3 O at 1.63 Å and 1 S at 2.23 Å, where V had 3 O at 1.69 Å and 1 S at 2.24 Å. At a charge of 0, with one unpaired electron and 75% of the atoms' spin on one S and one O, it has 3 O at 1.62 Å and 1 S at 2.20 Å, where V had 3 O at 1.69 Å and 1 S at 2.24 Å.", "At a charge of 0, HSE06 leaves a force of 0.8 eV/Å, net of any in the perfect cell, on an atom, so that state might gain up to some tenths of an eV by relaxing."], "on_the_method": {"known_error": "Only two deep acceptors' levels were checked, which were 0.06 and 0.13 eV deeper than measured."}}, "run_times": {"this_property": ["Our DFT code, r²SCAN single point (16 atoms, 36 k-points): 10 s on 4 vCPUs (Intel Xeon).", "Our DFT code, HSE06 single point with band energies (16 atoms, 18 k-points, bands at 3 k-points): 74 s on 16 vCPUs (AMD EPYC).", "Our DFT code, r²SCAN single point with band energies (16 atoms, 75 k-points, bands at 4 k-points): 15 s on 4 vCPUs (Intel Xeon).", "Our DFT code, r²SCAN DFPT Γ-point phonons, permittivity and Born charges with their ground state (16 atoms, 36 k-points, further k-points of its own for the field's response): 24 s on 16 vCPUs (AMD EPYC).", "pydefect, finite-size charge corrections, 10 runs: 2 s each on 4 vCPUs, summing to 20 s.", "Its runs, timed or not, include those on the perfect crystal, and the semilocal search for the defect's structures."]}}